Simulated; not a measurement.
{"formula": "La2Ti3O9", "space_group": "P-1", "property": "electric field gradients and quadrupole couplings", "method": {"name": "r²SCAN", "program": "dft", "known_error": "In our tests on 74 crystals, 83 quadrupole couplings of various elements lay typically 10% from the measured ones, and within 25% four times in five, though small ones can be far off."}, "notes": ["The gradients are for atoms at rest. Vzz is the tensor's principal value of largest size. A coupling is the size of eQVzz/h, for the isotope's tabulated quadrupole moment Q (Stone, IAEA, INDC(NDS)-0833, 2021). A site's number counts its element's sites in the structure's order.", "The remaining notes are on the crystal's structure and ground state.", "In a wide-gap oxide of Ti, V, Nb, Ta, Mo or W, the gap in r²SCAN is typically 0 to 15% below the measured edge of absorption, by our tests."], "caution": "Some of these results are doubtful; see the notes after them.", "structure": {"cell": {"a": 5.839, "b": 7.977, "c": 8.857, "alpha": 108.43, "beta": 107.51, "gamma": 90.93}, "sites": [["La", "2i", 0.1205, 0.1925, 0.2148], ["La", "2i", 0.1936, 0.8172, 0.4193], ["Ti", "2i", 0.2378, 0.5217, 0.0058], ["Ti", "2i", 0.3432, 0.4946, 0.6567], ["Ti", "2i", 0.4239, 0.078, 0.8504], ["O", "2i", -0.0051, 0.3297, 0.9444], ["O", "2i", 0.119, 0.0054, 0.6908], ["O", "2i", 0.1448, 0.3072, 0.4989], ["O", "2i", 0.1576, 0.5658, 0.7954], ["O", "2i", 0.2861, 0.996, 0.0019], ["O", "2i", 0.3454, 0.5406, 0.2394], ["O", "2i", 0.4218, 0.9757, 0.3115], ["O", "2i", 0.4223, 0.6769, 0.6015], ["O", "2i", 0.4448, 0.3242, 0.9322]], "relaxed_in": "r²SCAN", "starting_structure": "a calculated one from the Alexandria database"}, "values": {"sites": {"La1": {"Vzz_1e21_V_per_m2": 13.0, "asymmetry": 0.85, "Vzz_axis": "at 86° to its shortest bond (to O)", "isotope": "139La", "quadrupole_coupling_size_MHz": 64.6, "highest_NQR_line_MHz": 12.8}, "La2": {"Vzz_1e21_V_per_m2": 19.1, "asymmetry": 0.69, "Vzz_axis": "at 83° to its shortest bond (to O)", "isotope": "139La", "quadrupole_coupling_size_MHz": 95.0, "highest_NQR_line_MHz": 19.3}, "Ti1": {"Vzz_1e21_V_per_m2": 2.74, "asymmetry": 0.57, "isotope": "49Ti", "quadrupole_coupling_size_MHz": 16.3, "highest_NQR_line_MHz": 3.38}, "Ti2": {"Vzz_1e21_V_per_m2": -7.4, "asymmetry": 0.31, "isotope": "49Ti", "quadrupole_coupling_size_MHz": 44.2, "highest_NQR_line_MHz": 9.38}, "Ti3": {"Vzz_1e21_V_per_m2": 5.38, "asymmetry": 0.21, "isotope": "49Ti", "quadrupole_coupling_size_MHz": 32.1, "highest_NQR_line_MHz": 6.85}, "O1": {"Vzz_1e21_V_per_m2": 1.2, "asymmetry": 0.28, "isotope": "17O", "quadrupole_coupling_size_MHz": 0.743, "highest_NQR_line_MHz": 0.22}, "O2": {"Vzz_1e21_V_per_m2": 1.62, "asymmetry": 0.26, "isotope": "17O", "quadrupole_coupling_size_MHz": 1.0, "highest_NQR_line_MHz": 0.296}, "O3": {"Vzz_1e21_V_per_m2": -1.12, "asymmetry": 0.81, "isotope": "17O", "quadrupole_coupling_size_MHz": 0.694, "highest_NQR_line_MHz": 0.189}, "O4": {"Vzz_1e21_V_per_m2": -1.11, "asymmetry": 0.61, "isotope": "17O", "quadrupole_coupling_size_MHz": 0.688, "highest_NQR_line_MHz": 0.194}, "O5": {"Vzz_1e21_V_per_m2": 1.32, "asymmetry": 0.78, "isotope": "17O", "quadrupole_coupling_size_MHz": 0.816, "highest_NQR_line_MHz": 0.224}, "O6": {"Vzz_1e21_V_per_m2": -0.96, "asymmetry": 0.9, "isotope": "17O", "quadrupole_coupling_size_MHz": 0.592, "highest_NQR_line_MHz": 0.159}, "O7": {"Vzz_1e21_V_per_m2": 0.83, "asymmetry": 0.62, "isotope": "17O", "quadrupole_coupling_size_MHz": 0.513, "highest_NQR_line_MHz": 0.145}, "O8": {"Vzz_1e21_V_per_m2": -1.4, "asymmetry": 0.38, "isotope": "17O", "quadrupole_coupling_size_MHz": 0.864, "highest_NQR_line_MHz": 0.253}, "O9": {"Vzz_1e21_V_per_m2": 2.75, "asymmetry": 0.84, "isotope": "17O", "quadrupole_coupling_size_MHz": 1.7, "highest_NQR_line_MHz": 0.462}}}, "ground_state": {"method": "r²SCAN", "program": "dft", "energy_above_hull_meV_per_atom": 46, "magnetic_order": "none"}, "notes_on_the_results": {"notes": ["Where the asymmetry is near 1, Vzz's sign and axis say little.", "The remaining notes are on the crystal's structure and ground state.", "Another structure of this formula, one from the Materials Project in space group C2, lies 16 meV per atom below the crystal."]}, "run_times": {"this_property": ["r²SCAN single point with electric field gradients (28 atoms, 112 k-points): 20 s on 16 vCPUs (AMD EPYC)."]}}